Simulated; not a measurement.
{"formula": "SrGa4O7", "space_group": "C2/c", "property": "surface energy and band edges", "of": {"face": "(3 1 -1)", "termination": "O, with GaO at 0.45 Å beneath it as cut"}, "method": {"name": "r²SCAN on a slab, with HSE06 for the band edges that are marked so", "program": "dft", "known_error": "In our tests on ten faces, ionisation energies were on average 0.4 eV off in HSE06 and 0.8 in r²SCAN, and up to 1.1 and 1.7 too low (MgO), and seven faces' affinities 0.3 and 0.4 eV off on average, and up to 0.9 and 1.2; the surface energy is untested."}, "notes": ["The band edges are the crystal's own, and leave out the face's states in the gap.", "The cut breaks 6.4 Ga–O (1.82 to 1.88 Å) and 2.1 Sr–O (2.53 Å) bonds per nm², for the two new faces together.", "The slab is bare and stoichiometric. A learned potential (PET-OMat) chose its cut and starting positions, from which r²SCAN relaxed it, with its middle held. A reconstruction may have been missed.", "The remaining notes are on the crystal's structure and ground state.", "The gap in r²SCAN is typically 20 to 30% too narrow, by our tests."], "caution": "Some of these results are doubtful; see the notes after them.", "values": {"surface_energy_J_per_m2": 1.12, "ionisation_energy_eV": 7.08, "electron_affinity_eV": 3.86, "ionisation_energy_hse06_eV": 7.88, "electron_affinity_hse06_eV": 3.51, "gap_at_face_eV": 2.35, "filled_surface_states_above_valence_top_eV": 0.74, "empty_surface_states_below_conduction_bottom_eV": 0.13, "tensile_surface_stress_averaged_over_directions_N_per_m": 0.0, "outer_atoms_move_out_from_slab_middle_A": {"O": 0.04}}, "structure": {"cell": {"a": 13.488, "b": 9.214, "c": 5.712, "beta": 105.81}, "sites": [["Sr", "4e", 0, 0.1869, 0.25], ["Ga", "8f", 0.1195, 0.4396, 0.7595], ["Ga", "8f", 0.1684, 0.0881, 0.7971], ["O", "4e", 0, 0.4651, 0.25], ["O", "8f", 0.1163, 0.0456, 0.053], ["O", "8f", 0.1205, 0.2576, 0.6466], ["O", "8f", 0.1887, 0.4375, 0.0946]], "relaxed_in": "r²SCAN", "starting_structure": "a measured one from the Crystallography Open Database", "slab": {"atoms": 120, "thickness_A": 18.2, "surface_cell": {"a": 8.85, "b": 10.84, "gamma": 102.2}}}, "ground_state": {"method": "r²SCAN", "program": "dft", "energy_above_hull_meV_per_atom": 4, "magnetic_order": "none"}, "notes_on_the_results": {"notes": ["Relaxing forms new Ga–O bonds of 1.87 Å in place of severed ones.", "The surface stress isn't converged with thickness: a thinner slab gives 0.4 N/m."]}, "run_times": {"this_property": ["The learned potential PET-OMat, first guess at the structure, which DFT may not use (24 atoms): 11 s on 4 vCPUs (Intel Xeon).", "The learned potential PET-OMat, screening and relaxations of candidate slabs, 4 runs: from 96 s (at most 128 atoms, 1 face) to 9.2 min (at most 128 atoms, 15 faces) on 16 vCPUs, summing to 16 min.", "r²SCAN relaxation in a fixed cell, 5 runs (cell with vacuum): from 73 s (72 atoms, 6 k-points, 4 steps) to 43 min (120 atoms, 4 k-points, 10 steps) on 16 vCPUs, summing to 53 min.", "r²SCAN single point, 7 runs (cell with vacuum): from 27 s (72 atoms, 4 k-points) to 4.7 min (120 atoms, 6 k-points) on 16 vCPUs, summing to 9.7 min.", "r²SCAN single point, 3 runs (24 atoms): from 16 s to 23 s (both of those: 48 k-points) on 4 vCPUs (AMD EPYC), summing to 58 s.", "r²SCAN single point with band energies, 2 runs (cell with vacuum): 2.5 min (72 atoms, 12 k-points, bands at 29 k-points) and 17 min (120 atoms, 6 k-points, bands at 17 k-points) on 16 vCPUs (AMD EPYC).", "r²SCAN single point with band energies, 2 runs (24 atoms, bands at 1 k-point): 12 s (18 k-points) and 14 s (30 k-points) on 4 vCPUs (AMD EPYC).", "HSE06 single point with band energies (24 atoms, 18 k-points, bands at 1 k-point): 72 s on 16 vCPUs (Intel Xeon).", "HSE06 single point (72 atoms, 4 k-points, cell with vacuum): 38 min on 32 vCPUs (Intel Xeon).", "HSE06 single point (48 atoms, 6 k-points, cell with vacuum): 8.5 min on 16 vCPUs (Intel Xeon).", "Together these used 49 vCPU-hours.", "These runs were for 3 cuts of its faces together."]}}